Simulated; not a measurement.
{"formula": "RbThTcN4", "space_group": "P2_1/m", "property": "effective masses", "method": {"name": "r²SCAN without spin–orbit coupling or phonons, as the bare bands' conductivity masses, averaged over each edge's carriers at 300 K", "program": "The DFT code and BoltzTraP2 26.3.1"}, "notes": ["A carrier's mass is the harmonic mean over directions.", "The distance to the next band is the least at one k-point, among the states within 0.1 eV of the edge.", "In reality an actinide's 5f bands are much changed by spin–orbit coupling and by correlation, which are left out, so the figures for any edge that is made of them are only a rough guide.", "Coordinates of k are in the reciprocal axes of the conventional cell.", "The remaining notes are on the crystal's structure and ground state.", "One of its competing phases is an azide, and r²SCAN makes azides too stable beside N₂. So an azide can seem stable though the real one would release energy by giving off N₂.", "The gap in r²SCAN is typically 20 to 30% too narrow, by our tests."], "caution": "Some of these results are doubtful; see the notes after them.", "structure": {"cell": {"a": 6.193, "b": 5.889, "c": 7.929, "beta": 105.04}, "sites": [["Rb", "2e", 0.2162, 0.25, 0.4257], ["Th", "2e", 0.2794, 0.25, 0.9394], ["Tc", "2e", 0.7508, 0.25, 0.8452], ["N", "2e", 0.9358, 0.25, 0.7057], ["N", "2e", 0.9406, 0.25, 0.0541], ["N", "4f", 0.4416, 0.5129, 0.1688]], "relaxed_in": "r²SCAN", "starting_structure": "a calculated one from the Alexandria database"}, "values": {"electron_mass_mₑ": 1.7, "electron_masses_by_direction_mₑ": {"at 13° from [10−1]": 1.2, "along b": 1.5, "along [101]": 3.5}, "electron_density_of_states_mass_mₑ": 1.8, "effective_density_of_conduction_states_at_300_K_per_cm3": 5.8e+19, "conduction_bottom_at": "zone-boundary point k = (0.5, 0, 0)", "distance_to_the_next_conduction_band_eV": 0.0, "hole_mass_mₑ": 5.5, "hole_masses_by_direction_mₑ": {"at 4° from a": 3.4, "along b": 4.7, "at 4° from the normal to the ab plane": 27}, "hole_density_of_states_mass_mₑ": 12, "effective_density_of_valence_states_at_300_K_per_cm3": 1.1e+21, "valence_top_at": "near k = (0.1, 0.33, −0.17)", "distance_to_the_next_valence_band_eV": 0.0}, "ground_state": {"method": "r²SCAN", "program": "dft", "energy_above_hull_meV_per_atom": 35, "magnetic_order": "none"}, "notes_on_the_results": {"on_the_method": {"known_error": "We have no test on bands as narrow as its holes', whose masses depend strongly on the functional, and whose real carriers often hop as small polarons."}}, "run_times": {"this_property": ["r²SCAN single point with band energies, 5 runs (14 atoms, 36 k-points): from 14 s (bands at 263 k-points) to 40 s (bands at 320 k-points) on 16 vCPUs (Intel Xeon), summing to 1.9 min.", "r²SCAN single point with band energies, 2 runs (14 atoms, 36 k-points): 16 s (bands at 1 k-point) and 17 s (bands at 22 k-points) on 4 vCPUs (Intel Xeon).", "BoltzTraP2, band interpolation and Boltzmann transport (14 atoms, 6 bands, 604 irreducible k-points): 26 s on 4 vCPUs (AMD EPYC).", "Together these used 34 vCPU-minutes."]}}